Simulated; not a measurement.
{"formula": "NbPdPt", "space_group": "Pmmm", "property": "optical response and colour of a metal", "method": {"name": "r²SCAN", "program": "dft", "known_error": "In our tests on 21 metals, its reflectance near 633 nm missed the measured one by 4 percentage points in the median, but by 19 to 28 in copper, TiN and AuAl₂, and in an earlier test by 38 in VN."}, "notes": ["The spectrum is that of independent particles, without local fields or spin–orbit coupling. The free electrons' damping isn't calculated, but taken as 0.1 eV. The transitions between bands are smeared by 0.1 eV, and their lifetimes, which would smooth peaks and dips, are left out.", "A reflectance is a flat surface's at normal incidence, and the colour is that of its mirror reflection in daylight. They and ε are means over polarisations. The film is free-standing and has that mean ε, and the sunlight is AM1.5G. The sphere is far smaller than the wavelength, and a value for a range is a mean over photon energy. The dip is the lowest clear local minimum from 390 to 750 nm, and its place is only rough.", "The lowest plasmon is taken as the first energy at which ε₁ rises through zero with an ε₂ under 2, or under 5 if that zero is sharp. The strongest peak of energy loss can lie far higher. Over 8 eV ε₁ often grazes zero, so the plasmon can be many eV wide, and another zero could have counted. Its energy hasn't been tested against measurement."], "caution": "The crystal's structure or ground state is in some doubt; see the notes after the results.", "values": {"unscreened_plasma_energy_of_free_electrons_eV": 6.06, "least_unscreened_plasma_energy_over_polarisations_eV": 3.94, "polarisation_of_plasmon_and_onset": "along a", "lowest_plasmon_eV": 11.62, "interband_onset_eV": null, "reflectance_percent": {"450 nm": 54, "550 nm": 53, "633 nm": 55, "650 nm": 56}, "permittivity_at_633_nm": {"ε1": 5.4, "ε2": 23}, "dip_in_reflectance": {"wavelength_nm": 480, "reflectance_percent": 53}, "interband_ε2": {"0.5 eV": 41, "0.75 eV": 27, "1 eV": 22, "1.25 eV": 21, "1.5 eV": 23, "2 eV": 22, "3 eV": 24, "5 eV": 10}, "colour_CIELAB": {"L*": 78, "a*": 1, "b*": 0, "C*": 1}, "sunlight_absorbed_by_an_opaque_piece_percent": 40, "daylight_through_a_10_nm_film_percent": 19, "width_of_hyperbolic_range_eV": 0.0, "absorption_of_a_small_sphere_in_water_um2_per_um3": {"400 to 700 nm": 10, "700 to 1350 nm": 4.4}, "mean_interband_ε2_from_800_to_2500_nm": 25}, "structure": {"cell": {"a": 2.821, "b": 3.946, "c": 8.458}, "sites": [["Nb", "1a", 0, 0, 0], ["Nb", "1h", 0.5, 0.5, 0.5], ["Pd", "2q", 0, 0, 0.3364], ["Pt", "2t", 0.5, 0.5, 0.1675]], "relaxed_in": "r²SCAN", "starting_structure": "a calculated one from the Open Quantum Materials Database"}, "ground_state": {"method": "r²SCAN", "program": "dft", "energy_above_hull_meV_per_atom": 32, "magnetic_order": "none"}, "notes_on_the_results": {"notes": ["The free electrons' plasma energy is 6.06 eV (7.6 along a, 6.1 along b and 3.9 along c). The plasmon is given for light polarised along a, where the crystal conducts best. With the transitions between bands, the lowest plasmon lies at 11.62 eV, where that polarisation's ε₁ rises through zero and ε₂, with the free electrons' part, is 1.9.", "For light polarised along a, the ε₂ of the transitions between bands is already over 1 at 0.3 eV, the lowest energy that is looked at, so no onset is given. A clear window, in which it stays under 1 just above the plasmon, is looked for only where the plasmon lies under 5 eV.", "At 633 nm, by axis, ε is −3.9 + 22i along a, 0.78 + 16i along b and 19 + 30i along c. Depending on the polarisation, it reflects 59% along a, 49% along b and 55% along c, a contrast of 10 points.", "The absorption of a small sphere of it in water has no strong, clear peak between 0.5 and 5 eV, but rises to 48 μm² per μm³ by 5 eV. The sphere's plasmon needs ε₁ near −3.5 and a small ε₂.", "From 0.85 eV to 3.57 eV, ε₁ is negative for one polarisation and positive for another. But to count as hyperbolic it has to be larger in size than ε₂ in both, and no such range is 0.05 eV wide. Within that stretch it comes nearest at 1.24 eV, where ε is −17 + 23i along a, −4.5 + 31i along b and 12 + 16i along c.", "The remaining notes are on the crystal's structure and ground state.", "The crystal lies 32 meV per atom above another structure of this formula, one from OQMD in space group Cmcm."]}, "run_times": {"this_property": ["r²SCAN single point with independent-particle optics (6 atoms, 648 k-points, 324-point k-mesh for the optics, 111 bands, k·p interpolation between the k-points): 2.1 min on 4 vCPUs (Intel Xeon)."]}}